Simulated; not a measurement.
{"formula": "SrZn2(AsO4)2", "space_group": "P2_1/c", "property": "point defect", "of": {"defect": "Sr on Zn's site", "site": ["Zn", "4e", 0.4276, 0.0735, 0.7217]}, "method": {"name": "HSE06 supercell at one k-point, with the atoms held where r²SCAN left them after a search in PBEsol, and corrected for its size", "program": "VASP 6.6.1, with our DFT code for the band gap and the permittivities, and pydefect 0.10.1 for the correction", "known_error": "This sort of defect wasn't checked systematically, but donors' levels deeper than 0.1 eV were 0.3 eV from measured ones on average, and anion vacancies' 0.5 eV; it binds localised holes less deeply than our study in r²SCAN, by up to 2 eV in the widest gaps."}, "notes": ["An electron that might trap itself beside it wasn't sought.", "The remaining notes are on the crystal's structure and ground state.", "The gap in r²SCAN is typically 20 to 30% too narrow, by our tests."], "caution": "Some of these results are doubtful; see the notes after them.", "structure": {"cell": {"a": 8.597, "b": 9.753, "c": 9.278, "beta": 92.06}, "sites": [["Sr", "4e", 0.2487, 0.0834, 0.1149], ["Zn", "4e", 0.0769, 0.6851, 0.0485], ["Zn", "4e", 0.4276, 0.0735, 0.7217], ["As", "4e", 0.0595, 0.0827, 0.7512], ["As", "4e", 0.4503, 0.7033, 0.062], ["O", "4e", 0.0195, 0.0647, 0.312], ["O", "4e", 0.0607, 0.6255, 0.6151], ["O", "4e", 0.0693, 0.2002, 0.6189], ["O", "4e", 0.2382, 0.0664, 0.8324], ["O", "4e", 0.2832, 0.6322, 0.0002], ["O", "4e", 0.4164, 0.2056, 0.5677], ["O", "4e", 0.4283, 0.6331, 0.6186], ["O", "4e", 0.4746, 0.1037, 0.3025]], "relaxed_in": "r²SCAN", "starting_structure": "a measured one from the Crystallography Open Database"}, "values": {"stable_charges": null, "transition_levels": null}, "ground_state": {"method": "r²SCAN", "program": "our DFT code", "energy_above_hull_meV_per_atom": 0, "magnetic_order": "none"}, "notes_on_the_results": {"notes": ["Charges from +4 to −2 were calculated, in a supercell of 104 atoms whose images lie 12.4 Å apart. There, at one mean-value k-point, away from Γ, VASP relaxed 22 defect structures with PBEsol, and then, with r²SCAN, the best at each charge that the defect held. A relaxation stops, often at its first step in the second functional, once it is predicted to gain under 4 meV more in the first or 8 meV in the second, and that gain is counted. One that runs out of steps may have up to 50 meV left. The size correction (after Kumagai and Oba) uses a static permittivity of 7.1 to 7.6 by axis. Of two sites it is on the one that is lowest at a charge of 0, by 0.26 eV in PBEsol. Its other charges were started only there, and on another site its levels may differ.", "VASP then ran HSE06 on two of the defect's structures and on the perfect cell, with the atoms held. Those are the states that were stable in r²SCAN or might become so, and the hybrid hasn't tested any other charge. The valence-band top is the perfect cell's highest level, moved by r²SCAN's step from its k-point to the true top, and the gap of 5.1 eV is HSE06's by our DFT code.", "Its levels in HSE06 aren't settled, since the study in r²SCAN, with self-interaction taken out, traps a hole on it, and the hybrid binds it less than that study does, and by under 0.6 eV if at all, on a structure from that study.", "Counting from the valence-band top, the study from r²SCAN's energies, in the same gap, has (+1/0) at 1.15 eV. That study's energy at a charge of +1 isn't plain r²SCAN's, whose self-interaction tends to spread a carrier. The trapped hole's energy is taken from its orbital, as calculated in the same structure without that carrier.", "These further numbers aren't settled. By HSE06's own states, at +1 and 0, (+1/0) lies 0.49 eV above the valence-band top."]}, "run_times": {"this_property": ["Our DFT code, r²SCAN single point (52 atoms, 16 k-points): 14 s on 16 vCPUs (AMD EPYC).", "Our DFT code, HSE06 single point (52 atoms, 8 k-points): 3.6 min on 32 vCPUs (AMD EPYC).", "Our DFT code, r²SCAN single point with band energies (52 atoms, 36 k-points, bands at 4 k-points): 24 s on 16 vCPUs (AMD EPYC).", "Our DFT code, r²SCAN DFPT Γ-point phonons, permittivity and Born charges with their ground state (52 atoms, 16 k-points, further k-points of its own for the field's response): 5.8 min on 16 vCPUs (AMD EPYC).", "pydefect, finite-size charge corrections, 30 runs: 2 to 4 s each on 4 vCPUs, summing to 70 s.", "Its runs, timed or not, include those on the perfect crystal, and the semilocal search for the defect's structures."]}}